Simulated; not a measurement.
{"formula": "Zr3PdPt2Zn2Al", "space_group": "Amm2", "property": "orbital make-up of the electronic states", "method": {"name": "r²SCAN, with Löwdin's projections of the states", "program": "our DFT code", "known_error": "In our tests on 61 crystals, our DFT code and VASP agreed within 0.05 eV on a centre and 1 point on a share nine times in ten, but another choice of orbitals often changes a share by 10 to 60% of itself, and typically moves a centre by 0.1 eV, or by 0.3 for an early metal's d and 0.7 for a metal's p."}, "notes": ["Our DFT code projects the states on free atoms' orbitals, made orthogonal by Löwdin's method, and our own script averages over energy, so counts and shares are approximate.", "A shell's centre is the mean energy of the middle 80% of its filled states, over all its element's atoms, and its marks are the means around their 10% and 90% points. Its count includes its share of the bonds, so a formally empty shell has one too.", "In our tests against measurement (in arXiv:1505.05245 and arXiv:2007.11150), r²SCAN put the d states of Zn and Cd 1.6 to 3.2 eV too high.", "Energies are from the Fermi level, and states are counted down to −12 eV, or −17 for Zr 4d, Zn 3d and Al 3p. A shell may have gaps between its marks, so its centre is a mean and needn't be a level. Weight in a distant band can pull a mark far out, and the centre too.", "Densities of states are of both spins, and are converged to about 5%, except beside narrow peaks and in dips. Those at the Fermi level are averaged over about 0.1 eV, so beside a steep edge they take in its tail.", "The rest of the states lies in shells that aren't named, such as most elements' outer s, or in no orbital, as between the atoms. Most metals' empty p shells aren't projected on, so their neighbours' counts and shares take in part of that weight.", "These states are calculated without spin–orbit coupling, which would split Pt 5d."], "structure": {"cell": {"a": 3.506, "b": 12.552, "c": 7.134}, "sites": [["Zr", "2a", 0, 0, 0], ["Zr", "4d", 0, 0.2048, 0.4045], ["Pd", "2a", 0, 0, 0.5992], ["Pt", "4e", 0.5, 0.1631, 0.1081], ["Zn", "4e", 0.5, 0.1335, 0.7332], ["Al", "2b", 0.5, 0, 0.3477]], "relaxed_in": "r²SCAN", "starting_structure": "a calculated one from the Open Quantum Materials Database"}, "values": {"filled_shells": {"Zr 4d": {"electrons_per_atom": 3.1, "centre_eV": -2.57, "lower_mark_eV": -5.7, "upper_mark_eV": -0.3}, "Pd 4d": {"electrons_per_atom": 9.4, "centre_eV": -3.77, "lower_mark_eV": -5.3, "upper_mark_eV": -2.5}, "Pt 5d": {"electrons_per_atom": 8.9, "centre_eV": -4.19, "lower_mark_eV": -5.4, "upper_mark_eV": -2.8}, "Zn 3d": {"electrons_per_atom": 9.9, "centre_eV": -7.27, "lower_mark_eV": -7.4, "upper_mark_eV": -6.7}, "Al 3p": {"electrons_per_atom": 2.5, "centre_eV": -3.06, "lower_mark_eV": -6.2, "upper_mark_eV": -0.4}}, "states_at_the_fermi_level_per_eV_per_atom": 0.53, "mean_states_per_eV_per_atom_in_ranges_from_the_fermi_level": {"−1.5 to 0 eV": 0.58, "−0.3 to 0 eV": 0.55, "0 to 0.3 eV": 0.52, "0 to 1.5 eV": 0.56}, "shares_at_the_fermi_level_percent": {"Zr 4d": 53, "Al 3p": 10, "Pt 5d": 7, "Pd 4d": 3, "the rest": 26}, "states_at_the_fermi_level_per_eV_per_atom_of_its_element": {"Zr 4d": 0.84, "Pd 4d": 0.16, "Pt 5d": 0.17, "Zn 3d": 0.009, "Al 3p": 0.48}}, "ground_state": {"method": "r²SCAN", "program": "our DFT code", "energy_above_hull_meV_per_atom": 0, "magnetic_order": "none"}, "notes_on_the_results": {"notes": ["Within 1.5 eV of the Fermi level the density of states, per eV and atom and averaged over about 0.1 eV, is highest (0.93) at the upper end of that range. Within 1.5 eV of the Fermi level it is lowest (0.28) at +0.45 eV."]}, "run_times": {"this_property": ["Our DFT code, r²SCAN single point with density of states (9 atoms, 360 k-points, 2,299-point k-mesh for the density of states): 48 s on 16 vCPUs (AMD EPYC)."]}}